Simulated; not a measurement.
{"formula": "C16H6CuN8", "space_group": "P-1", "property": "plasma frequency and Fermi velocity", "method": {"name": "r²SCAN+rVV10", "program": "The DFT code and BoltzTraP2 26.3.1", "known_error": "In our tests on 28 metals, its plasma frequencies missed the measured ones by 13% in the median and were mostly too high, most of all in the magnets Fe and FeSn, at 1.7 and 2.6 times the measured."}, "notes": ["BoltzTraP2 interpolated the bands from 442 irreducible k-points. The sums over the Fermi surface are at 300 K, without spin–orbit coupling. The plasma frequency is Drude's, unscreened. All electrons are taken to have one mean free path λ, which isn't calculated. Correlations that make electrons heavier are left out."], "caution": "Some of these results are doubtful; see the notes after them.", "structure": {"cell": {"a": 8.683, "b": 9.737, "c": 10.442, "alpha": 72.9, "beta": 89.74, "gamma": 64}, "sites": [["Cu", "2i", 0.2378, 0.393, 0.2396], ["C", "2i", 0.0155, 0.1968, 0.4387], ["C", "2i", 0.0595, 0.3535, 0.6716], ["C", "2i", 0.099, 0.1321, 0.0015], ["C", "2i", 0.1346, 0.1703, 0.5431], ["C", "2i", 0.1301, 0.2263, 0.0719], ["C", "2i", 0.1465, 0.7132, 0.6384], ["C", "2i", 0.1768, 0.0618, 0.4715], ["C", "2i", 0.1794, 0.2165, 0.6442], ["C", "2i", 0.1884, 0.7682, 0.7373], ["C", "2i", 0.2489, 0.8638, 0.3561], ["C", "2i", 0.268, 0.569, 0.6193], ["C", "2i", 0.2947, 0.9189, 0.4535], ["C", "2i", 0.3411, 0.12, 0.7275], ["C", "2i", 0.4176, 0.5977, 0.1058], ["C", "2i", 0.4548, 0.8296, 0.5374], ["C", "2i", 0.4899, 0.3085, 0.9333], ["N", "2i", 0.0417, 0.5343, 0.3042], ["N", "2i", 0.1583, 0.2984, 0.1303], ["N", "2i", 0.199, 0.8233, 0.2784], ["N", "2i", 0.2172, 0.8217, 0.8145], ["N", "2i", 0.3434, 0.5227, 0.1384], ["N", "2i", 0.3666, 0.4499, 0.6035], ["N", "2i", 0.4173, 0.2377, 0.3875], ["N", "2i", 0.4724, 0.0389, 0.7984], ["H", "2i", -0.0139, 0.2084, 0.9233], ["H", "2i", 0.0764, 0.039, 0.0747], ["H", "2i", 0.2134, 0.0731, 0.9564], ["H", "2i", 0.3509, 0.3888, 0.9161], ["H", "2i", 0.4703, 0.7627, 0.9595], ["H", "2i", 0.482, 0.7715, 0.1274]], "relaxed_in": "r²SCAN+rVV10", "starting_structure": "a measured one from the Crystallography Open Database"}, "values": {"plasma_frequency_eV": 0.51, "rms_fermi_velocity_1e5_m_per_s": 1.21, "resistivity_times_mean_free_path_1e-16_ohm_m2": 254, "lowest_plasma_frequency_eV": 0.04, "highest_plasma_frequency_eV": 0.67, "resistivity_times_mean_free_path_along_best_axis_1e-16_ohm_m2": 148, "resistivity_times_mean_free_path_along_worst_axis_1e-16_ohm_m2": null}, "ground_state": {"method": "r²SCAN+rVV10", "program": "dft", "energy_above_hull_meV_per_atom": 455, "magnetic_order": "none"}, "notes_on_the_results": {"notes": ["The plasma frequency is 0.67 eV at 7° from b, 0.57 at 11° from the normal to the bc plane and 0.04 normal to the ab plane, with a root mean square of 0.51. On their own k-mesh, these sums have 0.081 states per eV and atom at the Fermi level.", "The resistivity times λ is 148 × 10⁻¹⁶ Ω m² at 4° from b, 200 at 9° from the normal to the bc plane and 28000 normal to the ab plane, with a harmonic mean of 254. A product of over 999 isn't given as a value, since it is only rough, and the k-mesh's noise can make it far too low.", "A plasma frequency under 0.2 eV may be mostly the k-mesh's noise.", "In this method it has few carriers, whose number rests on a slight overlap of the bands, so these figures are only rough.", "The remaining notes are on the crystal's structure and ground state.", "Its volume ends 6% smaller than in the measured structure from which it began. The calculation leaves out thermal and zero-point expansion.", "The ground state's bands, in r²SCAN+rVV10, touch or overlap only slightly, and that functional can close a real gap."]}, "run_times": {"this_property": ["r²SCAN+rVV10 single point with band energies, 5 runs (62 atoms, 64 k-points): from 55 s (bands at 61 k-points) to 2.1 min (bands at 442 k-points) on 16 vCPUs (AMD EPYC), summing to 7.2 min.", "BoltzTraP2, band interpolation and Boltzmann transport, 3 runs (62 atoms, 5 bands): from 3 s (61 irreducible k-points) to 3 s (442 irreducible k-points) on 4 vCPUs (AMD EPYC), summing to 9 s.", "Together these used 1.9 vCPU-hours."]}}